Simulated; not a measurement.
{"formula": "VNi3Pt12", "space_group": "P4/mmm", "property": "Bader charges", "method": {"name": "r²SCAN, with Bader's analysis of the density", "program": "our DFT code", "known_error": "In our tests on over 100 crystals, our DFT code's and VASP's mean charges of an element differed by 0.01 e in the median, and by about 0.3 e at most, in perchlorates, where our DFT code's match a calculation with all the electrons."}, "notes": ["Sites are numbered by element in the order of the structure's list, and are given only where an element's atoms differ by 0.05 e or more.", "A Bader charge is not an oxidation state: in a salt it's usually smaller, and in an alloy it also counts how the atoms share the space.", "Our own script averages the atoms' charges, and gives any maximum of the density on a bond between two like atoms of a non-metal or metalloid to those atoms.", "Electrons between the atoms, as in an electride, count as an atom's unless the density has a maximum there.", "The values leave out spin–orbit coupling.", "The remaining notes are on the crystal's structure and ground state.", "r²SCAN can give a metal moments that are too large, or that the real one lacks, and can choose the wrong order."], "structure": {"cell": {"a": 3.864, "c": 15.42}, "sites": [["V", "1a", 0, 0, 0], ["Ni", "1b", 0, 0, 0.5], ["Ni", "2g", 0, 0, 0.2523], ["Pt", "1c", 0.5, 0.5, 0], ["Pt", "1d", 0.5, 0.5, 0.5], ["Pt", "2h", 0.5, 0.5, 0.2507], ["Pt", "4i", 0, 0.5, 0.125], ["Pt", "4i", 0, 0.5, 0.3758]], "relaxed_in": "r²SCAN", "starting_structure": "a calculated one from the Alexandria database"}, "values": {"mean_charges_e": {"V": 1.44, "Ni": 0.54, "Pt": -0.25}, "charges_of_unlike_sites_e": {"Pt1": -0.42, "Pt2": -0.18, "Pt3": -0.21, "Pt4": -0.32, "Pt5": -0.19}, "mean_basin_volumes_Å3": {"V": 8.9, "Ni": 9.9, "Pt": 16.0}}, "ground_state": {"method": "r²SCAN", "program": "our DFT code", "energy_above_hull_meV_per_atom": 15, "magnetic_order": "antiferromagnetic"}, "run_times": {"this_property": ["Our DFT code, r²SCAN single point with Bader charges (32 atoms, 324 k-points, spin-polarised): 99 s on 16 vCPUs (AMD EPYC)."]}}